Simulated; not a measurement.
{"formula": "CaGe2O5", "space_group": "C2/c", "property": "lattice thermal conductivity", "of": {"temperature_K": 300}, "method": {"name": "the phonons' Boltzmann equation with three-phonon, four-phonon and isotope scattering, and wave-like tunnelling between branches, on forces from r²SCAN", "program": "The DFT code, phono3py 4.13 and FourPhonon 1.3, with our own scripts for the force constants", "known_error": "In our test of r²SCAN near 300 K on 44 crystals that are bonded in three dimensions, it lay typically 13% above single crystals' measured values and 50% above polycrystals', and one in ten was off by a factor of 2."}, "notes": ["The conductivity is a mean over directions, for the perfect lattice as it is at 0 K, whether or not that survives to this temperature.", "The force constants were fitted to the forces in 86 randomly displaced supercells, with Born charges found by perturbation theory with r²SCAN.", "The strongest bonds set the cubic forces' share, which says little of a loosely held atom.", "The carriers' medians are weighted by the heat that each mode carries, and that of the free path needn't be the product of the other two. These medians follow whichever modes still carry the heat, so more scattering can raise them.", "Branches are counted from the lowest at each wavevector.", "The phonons' mesh has 490 wavevectors, and a listed mode's share of the heat is that of all its equivalent wavevectors together. The modes nearest Γ also stand for the longer waves that the mesh misses, so their shares, and those of the lowest frequencies, depend on the mesh.", "Tunnelling between branches is in the conductivity, and is left out of the shares of the heat and of the medians. Tunnelling isn't calculated again for any figure in grains, with one isotope or without four-phonon scattering.", "The grains' walls are taken to scatter every phonon.", "Wavevectors q are in the reciprocal axes of the conventional cell.", "The remaining notes are on the crystal's structure and ground state.", "A measured crystal that otherwise matches it is reported with a distortion to a lower symmetry, which the calculated one lacks.", "The gap in r²SCAN is typically 20 to 30% too narrow, by our tests."], "values": {"conductivity_W_per_m_K": 7.1, "conductivity_by_axis_W_per_m_K": {"a": 6.9, "b": 6.3, "c": 7.1}, "principal_conductivities_W_per_m_K": [6.3, 6.3, 8.6], "isotopically_pure_conductivity_W_per_m_K": 7.1, "conductivity_in_100_nm_grains_W_per_m_K": 5.1, "lattice_thermal_diffusivity_mm2_per_s": 2.7, "isochoric_heat_capacity_MJ_per_m3_K": 2.65, "heat_carriers": {"median_free_path_nm": 26, "median_speed_km_per_s": 3.9, "median_lifetime_ps": 5.6, "percent_of_heat_capacity_that_carries_half_the_heat": 0.96}, "frequency_below_which_heat_is_carried_cm-1": {"50%": 75, "90%": 236}, "percent_of_heat_by_frequency_cm-1": {"0 to 50": 22, "50 to 100": 42, "100 to 150": 15, "150 to 200": 8, "200 to 250": 4, "250 to 300": 2, "300 to 350": 2, "over 350": 5}, "percent_of_heat_by_branch": {"1": 22, "2": 29, "3": 20, "4": 4, "5": 5, "6": 2, "7 to 48": 19}, "modes_that_carry_the_most_heat": [{"branch": 3, "at": "q = (0, 0, 1/7)", "equivalent_wavevectors": 2, "frequency_cm-1": 56, "speed_km_per_s": 7.3, "lifetime_ps": 34, "percent_of_heat": 4.6}, {"branch": 3, "at": "q = (0, 1/5, 0)", "equivalent_wavevectors": 2, "frequency_cm-1": 61, "speed_km_per_s": 7.9, "lifetime_ps": 20, "percent_of_heat": 3.5}, {"branch": 2, "at": "q = (0, 1/5, 1/7)", "equivalent_wavevectors": 4, "frequency_cm-1": 48, "speed_km_per_s": 4.5, "lifetime_ps": 30, "percent_of_heat": 2.8}, {"branch": 2, "at": "q = (0, 0, 1/7)", "equivalent_wavevectors": 2, "frequency_cm-1": 32, "speed_km_per_s": 4.8, "lifetime_ps": 42, "percent_of_heat": 2.5}, {"branch": 2, "at": "q = (0, 1/5, 0)", "equivalent_wavevectors": 2, "frequency_cm-1": 32, "speed_km_per_s": 4.0, "lifetime_ps": 46, "percent_of_heat": 2.0}, {"branch": 3, "at": "q = (1/7, 0, −1/7)", "equivalent_wavevectors": 2, "frequency_cm-1": 51, "speed_km_per_s": 6.2, "lifetime_ps": 19, "percent_of_heat": 2.0}, {"branch": 2, "at": "q = (1/7, 1/5, −1/7)", "equivalent_wavevectors": 4, "frequency_cm-1": 48, "speed_km_per_s": 5.0, "lifetime_ps": 16, "percent_of_heat": 1.9}, {"branch": 2, "at": "q = (1/7, 0, 0)", "equivalent_wavevectors": 2, "frequency_cm-1": 33, "speed_km_per_s": 4.2, "lifetime_ps": 38, "percent_of_heat": 1.8}], "heat_capacity_weighted_anharmonic_linewidth_percent_of_frequency": 2.0, "cubic_forces_at_classical_thermal_displacements_percent_of_harmonic": 14, "four_phonon_percent_of_heat_carrying_phonons_scattering": 6, "tunnelling_percent_of_conductivity": 8}, "structure": {"cell": {"a": 6.558, "b": 8.786, "c": 6.887, "beta": 113.21}, "sites": [["Ca", "4e", 0, 0.3291, 0.25], ["Ge", "4a", 0, 0, 0], ["Ge", "4e", 0, 0.685, 0.25], ["O", "4e", 0, 0.0689, 0.25], ["O", "8f", 0.1055, 0.202, 0.6017], ["O", "8f", 0.1934, 0.44, 0.9267]], "relaxed_in": "r²SCAN", "starting_structure": "a calculated one from the Materials Project"}, "ground_state": {"method": "r²SCAN", "program": "dft", "energy_above_hull_meV_per_atom": 0, "magnetic_order": "none"}, "notes_on_the_results": {"notes": ["The direction of the lowest principal value lies along b.", "The conductivity would be 6% higher without four-phonon scattering, and 4% lower in the relaxation-time approximation.", "Our own correction for the longest sound waves, which phono3py's mesh samples poorly, gives 14% of the conductivity.", "A separate calculation of its harmonic spectrum, by frozen waves, found no imaginary mode at its own wavevectors."]}, "run_times": {"this_property": ["Drawing of randomly displaced supercells: 2 s on 4 vCPUs (AMD EPYC).", "r²SCAN single point, 70 runs: from 7 s (64 atoms, 6 k-points) to 19 s (80 atoms, 12 k-points) on 16 vCPUs (AMD EPYC), summing to 12 min.", "r²SCAN single point, 20 runs: from 12 s (64 atoms, 4 k-points) to 18 s (80 atoms, 3 k-points) on 4 vCPUs (AMD EPYC), summing to 4.8 min.", "r²SCAN DFPT permittivity and Born charges with their ground state (16 atoms, 48 k-points, 48-point k-mesh for the density and further k-points of its own for the field's response): 16 s on 16 vCPUs (AMD EPYC).", "phono3py and FourPhonon, phonon Boltzmann transport with three-phonon scattering and randomly sampled four-phonon processes, after a fit of force constants to given forces (16 atoms, 490 three-phonon q-points): 5.8 min on 16 vCPUs (AMD EPYC).", "Together these used 5.2 vCPU-hours."]}}